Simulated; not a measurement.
{"formula": "Cs2SrCaBr6", "space_group": "Fm-3m", "property": "refractive index and optical absorption", "method": {"name": "r²SCAN+rVV10 by independent particles, moved to HSE06's gap, without excitons, local fields, phonons or spin–orbit coupling", "program": "dft", "known_error": "In our tests on 54 crystals with direct gaps over 1.2 eV, it missed the refractive index measured below the gap by 3% on average, while Abbe numbers were about a quarter too high, and absorption near the edge was often only half the measured."}, "notes": ["The onsets rest on HSE06's gap, which is too narrow in such halides, and leave out excitons, which lower a real edge and so take back part of that error. In our tests on five, that gap lay from 1.5 eV under the measured edge of absorption to 0.3 above it.", "The remaining notes are on the crystal's structure and ground state.", "The gap of a halide in r²SCAN+rVV10 is typically 25 to 35% too narrow, by our tests."], "caution": "Some of these results are doubtful; see the notes after them.", "values": {"refractive_index_at_long_wavelengths": 1.71, "electronic_permittivity": 2.91, "refractive_index_at_589_nm": 1.73, "abbe_number": 35, "onset_of_direct_absorption_at_1_per_μm_eV": 5.82, "onset_above_band_gap_eV": 0.26, "onset_of_direct_absorption_at_10_per_μm_eV": 6.37, "direct_absorption_at_589_nm_per_μm": 0, "efficiency_of_an_ideal_solar_cell_0.5_μm_thick_by_direct_absorption_percent": 0.0}, "structure": {"cell": {"a": 11.561}, "sites": [["Cs", "8c", 0.25, 0.25, 0.25], ["Sr", "4a", 0, 0, 0], ["Ca", "4b", 0.5, 0.5, 0.5], ["Br", "24e", 0.2555, 0, 0]], "relaxed_in": "r²SCAN+rVV10", "starting_structure": "a calculated one from the Alexandria database"}, "ground_state": {"method": "r²SCAN+rVV10", "program": "dft", "energy_above_hull_meV_per_atom": 22, "magnetic_order": "none"}, "notes_on_the_results": {"notes": ["Every transition is moved up by 0.55 eV, which makes the least direct gap 5.56 eV, as in HSE06. That is also its band gap.", "The transition across r²SCAN+rVV10's least direct gap, at Γ, is forbidden or nearly so: its Kane energy 2|p|²/m is under 0.01 eV. The first transition at that point whose mean Kane energy is 1 eV or more lies 0.24 eV higher.", "Up to 13 eV, the mean ε₂, smoothed by 0.1 eV, has peaks of 5.6 at 7.3 eV, 3.6 at 8.3 eV and 4.3 at 9.3 eV.", "Spin–orbit coupling, which is left out, narrows the band gap by 0.10 eV, and may move the onsets by as much."]}, "run_times": {"this_property": ["HSE06 single point with band energies (10 atoms, 16 k-points, bands at 2 k-points): 13 s on 16 vCPUs (Intel Xeon).", "r²SCAN+rVV10 single point with independent-particle optics (10 atoms, 4×4×4 k-mesh, 115 bands, k·p interpolation between the k-points): 53 s on 4 vCPUs (Intel Xeon).", "r²SCAN+rVV10 single point with independent-particle optics (10 atoms, 4×4×4 k-mesh, 1 k-point for the optics, 45 empty bands): 28 s on 4 vCPUs (Intel Xeon).", "Together these used 8.9 vCPU-minutes."]}}